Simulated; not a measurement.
{"formula": "K3Na3Nb8O15(PO4)5", "space_group": "R32", "property": "Bader charges", "method": {"name": "r²SCAN, with Bader's analysis of the density", "program": "our DFT code", "known_error": "In our tests on over 100 crystals, our DFT code's and VASP's mean charges of an element differed by 0.01 e in the median, and by about 0.3 e at most, in perchlorates, where our DFT code's match a calculation with all the electrons."}, "notes": ["Sites are numbered by element in the order of the structure's list, and are given only where an element's atoms differ by 0.05 e or more.", "A Bader charge is not an oxidation state: in a salt it's usually smaller, and in an alloy it also counts how the atoms share the space.", "Our own script averages the atoms' charges, and gives any maximum of the density on a bond between two like atoms of a non-metal or metalloid to those atoms.", "The remaining notes are on the crystal's structure and ground state.", "r²SCAN can choose the wrong magnetic order, or give one to a crystal that really has none."], "caution": "The crystal's structure or ground state is in some doubt; see the notes after the results.", "values": {"mean_charges_e": {"K": 0.89, "Na": 0.91, "Nb": 2.89, "P": 3.89, "O": -1.37}, "charges_of_unlike_sites_e": {"O1": -1.58, "O2": -1.17, "O3": -1.18, "O4": -1.16, "O5": -1.51, "O6": -1.51, "O7": -1.52}, "mean_basin_volumes_Å3": {"K": 18.7, "Na": 9.2, "Nb": 9.2, "P": 2.8, "O": 15.4}}, "structure": {"cell": {"a": 9.008, "c": 30.384}, "sites": [["K", "9d", 0.5894, 0, 0], ["Na", "9e", 0.7851, 0, 0.5], ["Nb", "6c", 0, 0, 0.2345], ["Nb", "18f", 0.0058, 0.24, 0.0633], ["P", "6c", 0, 0, 0.4073], ["P", "9e", 0.4435, 0, 0.5], ["O", "6c", 0, 0, 0.4566], ["O", "9d", 0.2357, 0, 0], ["O", "18f", 0.0035, 0.1815, 0.2663], ["O", "18f", 0.0104, 0.8287, 0.9316], ["O", "18f", 0.0313, 0.2852, 0.1313], ["O", "18f", 0.0546, 0.856, 0.8117], ["O", "18f", 0.0495, 0.1773, 0.6122]], "relaxed_in": "r²SCAN", "starting_structure": "a measured one from the Crystallography Open Database"}, "ground_state": {"method": "r²SCAN", "program": "our DFT code", "energy_above_hull_meV_per_atom": 0, "magnetic_order": "ferromagnetic", "kind_of_order_is_decided_in_this_method": false}, "notes_on_the_results": {"notes": ["The remaining notes are on the crystal's structure and ground state.", "The magnetic order is undecided, since no order with opposed spins was tried.", "In r²SCAN, a gap as narrow as this crystal's is often half the real one, or less."]}, "run_times": {"this_property": ["Our DFT code, r²SCAN single point with Bader charges (54 atoms, 4×4×4 k-mesh, spin-polarised): 98 s on 16 vCPUs (AMD EPYC)."]}}